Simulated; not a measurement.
{"formula": "GaSnBrCl4", "space_group": "C2/m", "property": "Mössbauer parameters", "of": {"nucleus": "119Sn"}, "method": {"name": "r²SCAN+rVV10", "program": "dft", "known_error": "In our tests its isomer shifts missed 27 measured ones by 0.12 mm/s on average, and its splittings were typically a quarter off, and too large for tin(II)."}, "notes": ["The parameters are for atoms at rest. Velocities are for the γ ray of 23.87 keV. The splitting has the sign of eQVzz, for the excited level's tabulated quadrupole moment Q of −132 mb (Stone, IAEA, INDC(NDS)-0833, 2021).", "The isomer shift is against CaSnO₃ or SnO₂, from the density at the nucleus by a straight line that is fitted to the measured shifts of 27 sites. How well it ranks similar crystals hasn't been tested.", "Spin–orbit coupling is left out, which can move the gradients at and beside Sn. In our tests it moved some heavy elements' by next to nothing, and Bi's in Bi₂Se₃ by over half.", "The remaining notes are on the crystal's structure and ground state.", "The gap of a halide in r²SCAN+rVV10 is typically 25 to 35% too narrow, by our tests."], "structure": {"cell": {"a": 11.614, "b": 9.043, "c": 9.533, "beta": 114.28}, "sites": [["Ga", "4i", 0.1396, 0, 0.3381], ["Sn", "4i", 0.438, 0, 0.7636], ["Br", "4i", 0.3316, 0, 0.9695], ["Cl", "4i", 0.1588, 0, 0.5761], ["Cl", "4i", 0.3315, 0, 0.3547], ["Cl", "8j", 0.0245, 0.1862, 0.2056]], "relaxed_in": "r²SCAN+rVV10", "starting_structure": "a calculated one from the Alexandria database"}, "values": {"sites": {"Sn": {"isomer_shift_mm_per_s": 4.06, "quadrupole_splitting_mm_per_s": 1.16, "Vzz_1e21_V_per_m2": -12.8, "asymmetry": 0.76, "Vzz_axis": "along c"}}}, "ground_state": {"method": "r²SCAN+rVV10", "program": "dft", "energy_above_hull_meV_per_atom": 32, "magnetic_order": "none"}, "notes_on_the_results": {"notes": ["By Löwdin's projections, Sn's valence shell holds 1.93 s and 1.38 p electrons, of which the p orbital along the axis of Vzz holds 0.53 electrons, and the two across it 0.42 each on average. These counts move charge from anions to cations, so they compare only between sites with like neighbours, and to about 0.03 electron. In our tests an imbalance of under 0.2 electron followed the gradient poorly. In a few test crystals an s electron was worth about +3.6 mm/s of shift, and a p electron −0.4."]}, "run_times": {"this_property": ["r²SCAN+rVV10 single point with electric field gradients (14 atoms, 100 k-points): 15 s on 16 vCPUs (Intel Xeon).", "r²SCAN+rVV10 single point (14 atoms, 100 k-points): 19 s on 16 vCPUs (Intel Xeon).", "Together these used 9.1 vCPU-minutes."]}}